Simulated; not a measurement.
{"series": "Fe on Mo's site in different crystals", "what_changes": "the host, in order of its band gap", "about": "These values are gathered from the members' own records, and the series may have further members that aren't given here. A pair of members is compared in the methods that have both. The methods disagree on it if two put it in opposite orders, each by more than any stated margin, and it's otherwise too close to tell if one is within that margin. Signs are counted likewise. A percentage is null where the mean size is within the margin. Agreement between methods doesn't show that they're right.", "quantities": [{"quantity": "the donor level, at which it stops being positive, in eV below the conduction-band bottom", "methods_and_checks": ["Each member is one guest atom in a supercell at one k-point, corrected for the cell's size, and usually by a larger cell in r²SCAN, which in narrow gaps has four. With VASP its structures were searched for in PBEsol and relaxed in r²SCAN, with rVV10 where that is named. The hybrids HSE06 and DD-RSH-CAM, in our DFT code, start mainly from those and from each other's, and r²SCAN's levels are set against HSE06's band edges, so the three aren't independent. Spin–orbit coupling is left out. Where an element has several sites, members may be on different ones. A value that isn't settled is left out, and the members' own records have further doubts. On 104 measured levels r²SCAN was 14% of the gap off on average, which passed our mark. It missed on 3d metals on a site and in Ge. On 105 measured levels HSE06 was 13% of the gap off on average, which passed our mark. It missed on 3d metals on a site, on interstitials and in Ge. On 98 measured levels DD-RSH-CAM was 16% of the gap off on average, which passed our mark. It missed on 3d metals on a site, on interstitials, in Ge, on single acceptors, on interstitial hydrogen and on 3d metals. The tests of the method as it's run here weren't blind: the calculation, and our rules for which values count, were refined after results on those cases had been seen, though nothing was fitted to them. In earlier blind tests against measurement, all three passed our mark on hydrogen and missed it on single donors, and r²SCAN passed it on 3d metals and missed it on single acceptors. A level in the gap is never negative, so the tally of signs says nothing here."], "members": [{"member": "MoTe2 (P6_3/mmc)", "note": "It isn't settled in HSE06 and DD-RSH-CAM.", "r²SCAN+rVV10": 0.76}, {"member": "MoSe2 (P6_3/mmc)", "note": "None was found in HSE06 and DD-RSH-CAM.", "r²SCAN+rVV10": 1.05}, {"member": "MoS2 (P6_3/mmc)", "note": "None was found in DD-RSH-CAM. It isn't settled in HSE06.", "r²SCAN+rVV10": 1.22}, {"member": "MoS2 (R3m)", "note": "None was found in DD-RSH-CAM. It isn't settled in HSE06.", "r²SCAN+rVV10": 1.16}]}, {"quantity": "the acceptor level, at which it turns negative, in eV above the valence-band top", "methods_and_checks": ["Each member is one guest atom in a supercell at one k-point, corrected for the cell's size, and usually by a larger cell in r²SCAN, which in narrow gaps has four. With VASP its structures were searched for in PBEsol and relaxed in r²SCAN, with rVV10 where that is named. The hybrids HSE06 and DD-RSH-CAM, in our DFT code, start mainly from those and from each other's, and r²SCAN's levels are set against HSE06's band edges, so the three aren't independent. Spin–orbit coupling is left out. Where an element has several sites, members may be on different ones. A value that isn't settled is left out, and the members' own records have further doubts. On 104 measured levels r²SCAN was 14% of the gap off on average, which passed our mark. It missed on 3d metals on a site and in Ge. On 105 measured levels HSE06 was 13% of the gap off on average, which passed our mark. It missed on 3d metals on a site, on interstitials and in Ge. On 98 measured levels DD-RSH-CAM was 16% of the gap off on average, which passed our mark. It missed on 3d metals on a site, on interstitials, in Ge, on single acceptors, on interstitial hydrogen and on 3d metals. The tests of the method as it's run here weren't blind: the calculation, and our rules for which values count, were refined after results on those cases had been seen, though nothing was fitted to them. In earlier blind tests against measurement, all three passed our mark on hydrogen and missed it on single donors, and r²SCAN passed it on 3d metals and missed it on single acceptors. A level in the gap is never negative, so the tally of signs says nothing here."], "members": [{"member": "MoTe2 (P6_3/mmc)", "note": "It isn't settled in HSE06 and DD-RSH-CAM.", "r²SCAN+rVV10": 0.72}, {"member": "MoSe2 (P6_3/mmc)", "r²SCAN+rVV10": 0.8, "HSE06": 0.72, "DD-RSH-CAM": 0.58}, {"member": "MoS2 (P6_3/mmc)", "note": "It isn't settled in HSE06.", "r²SCAN+rVV10": 0.68, "DD-RSH-CAM": 0.42}, {"member": "MoS2 (R3m)", "r²SCAN+rVV10": 0.6, "HSE06": 0.35, "DD-RSH-CAM": 0.32}], "agreement": {"margin": 0.05, "all methods": {"on_each_member's_sign": {"agree": 3, "disagree": 0}, "on_each_pair's_order": {"agree": 3, "disagree": 0}}, "DD-RSH-CAM against r²SCAN+rVV10": {"on_each_member's_sign": {"agree": 3, "disagree": 0}, "on_each_pair's_order": {"agree": 3, "disagree": 0}, "mean_difference": -0.253, "mean_absolute_difference_as_percent_of_the_mean_size": 36.5, "mean_absolute_difference_in_changes_between_members_as_percent_of_their_mean_size": 30.0}, "HSE06 against r²SCAN+rVV10": {"on_each_member's_sign": {"agree": 2, "disagree": 0}, "on_each_pair's_order": {"agree": 1, "disagree": 0}, "mean_difference": -0.165, "mean_absolute_difference_as_percent_of_the_mean_size": 23.6, "mean_absolute_difference_in_changes_between_members_as_percent_of_their_mean_size": 85.0}}}, {"quantity": "formation energy from the elements at 0 K, with the Fermi level in mid-gap, in eV", "methods_and_checks": ["The guest comes from its element at 0 K, and any atom that it replaces returns to its own, so no compound limits their chemical potentials. The Fermi level is in the middle of HSE06's gap, and each method has its own lowest charge there. The elements have r²SCAN's structures and magnetic orders in each method, but for weak moments and moves worth under 0.05 eV, and any change that r²SCAN found in a larger supercell is added in each. Unless it's noted otherwise, the r²SCAN and rev-vdW-DF2 values are VASP's, shifted by our DFT code's difference from it on single points in r²SCAN. The HSE06 value comes from the same code and supercells as its levels, with no dispersion forces. The rev-vdW-DF2 value comes from single points in VASP on r²SCAN's structures and spins, at each charge within 0.5 eV of the lowest in r²SCAN. HSE06's and rev-vdW-DF2's formation energies haven't been checked against measurements."], "members": [{"member": "MoTe2 (P6_3/mmc)", "r²SCAN+rVV10": 1.93, "rev-vdW-DF2": 1.55}, {"member": "MoSe2 (P6_3/mmc)", "note": "HSE06's value rests on elemental Fe and Mo, and a hybrid is poorly suited to a magnetic metal.", "r²SCAN+rVV10": 2.94, "HSE06": 3.06, "rev-vdW-DF2": 2.46}, {"member": "MoS2 (P6_3/mmc)", "note": "The charge in mid-gap is −1 in r²SCAN+rVV10, 0 in rev-vdW-DF2.", "r²SCAN+rVV10": 3.48, "rev-vdW-DF2": 3.06}, {"member": "MoS2 (R3m)", "note": "The charge in mid-gap is −1 in r²SCAN+rVV10, 0 in rev-vdW-DF2.", "r²SCAN+rVV10": 3.46, "rev-vdW-DF2": 3.06}], "agreement": {"margin": 0.1, "all methods": {"on_each_member's_sign": {"agree": 4, "disagree": 0}, "on_each_pair's_order": {"agree": 5, "disagree": 0, "too_close_to_tell": 1}}, "rev-vdW-DF2 against r²SCAN+rVV10": {"on_each_member's_sign": {"agree": 4, "disagree": 0}, "on_each_pair's_order": {"agree": 5, "disagree": 0, "too_close_to_tell": 1}, "mean_difference": -0.42, "mean_absolute_difference_as_percent_of_the_mean_size": 14.2, "mean_absolute_difference_in_changes_between_members_as_percent_of_their_mean_size": 6.2}}}]}